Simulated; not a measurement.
{"formula": "Fe3Co4Al", "space_group": "P4/mmm", "property": "phonon-limited electrical resistivity", "method": {"name": "Harmonic phonons and their coupling to each spin's electrons by linear response in PBEsol, without spin–orbit coupling, and then the Boltzmann equation with the spins held in the ground state's order, whose result our own script scales to the converged plasma energies", "program": "dft", "known_error": "It leaves out magnons and disorder of the spins, and in our tests it gave 0.24 to 0.79 times the measured resistivities of seven magnets that are ordered at 300 K, and Fe's current a polarisation of 21%, against 77% measured in a film (arXiv:2412.20531)."}, "notes": ["The mesh of phonons stands for a supercell 11 Å wide.", "The resistivity that is given without an axis is the inverse of the conductivity's mean over directions, any mean free path is a mean too, and each plasma energy a root mean square.", "The current is shared between the spins by Ziman's formula, as if only phonons scattered, and no collision flipped a spin.", "Magnons and disorder of the spins are left out. They add to the resistivity and mix the two spins' currents, the more so the nearer the ordering temperature is, which isn't calculated here.", "A magnet's phonons are interpolated plainly, with no correction from the mesh for the Fermi surface, which can put λ a fifth or more off.", "These numbers are for spins that are held in order, which can itself make directions differ. If the real crystal orders only below 300 K, or not at all, then at 300 K its current isn't polarised, and any disordered moments may scatter more than the phonons do.", "It's in PBEsol since we don't run r²SCAN's linear response on magnets.", "The remaining notes are on the crystal's structure and ground state.", "r²SCAN can give a metal moments that are too large, or that the real one lacks, and can choose the wrong order."], "caution": "Some of these results are doubtful; see the notes after them.", "values": {"resistivity_300K_microohm_cm": 4.3, "resistivity_by_axis_300K_microohm_cm": {"a": 4.4, "c": 4.2}, "current_weighted_mean_free_path_300K_nm": 33, "currents_spin_polarisation_towards_the_majority_percent": 89, "largest_size_of_that_polarisation_along_any_direction_percent": 90, "carriers_by_spin": {"majority": {"plasma_energy_eV": 5.0, "states_at_fermi_level_per_eV_per_atom": 0.18, "electron_phonon_coupling_lambda": 0.11, "transport_electron_phonon_coupling": 0.11}, "minority": {"plasma_energy_eV": 2.1, "states_at_fermi_level_per_eV_per_atom": 0.31, "electron_phonon_coupling_lambda": 0.29, "transport_electron_phonon_coupling": 0.33}}}, "structure": {"cell": {"a": 4.013, "c": 5.683}, "sites": [["Fe", "1a", 0, 0, 0], ["Fe", "1b", 0, 0, 0.5], ["Fe", "1c", 0.5, 0.5, 0], ["Co", "4i", 0, 0.5, 0.2445], ["Al", "1d", 0.5, 0.5, 0.5]], "relaxed_in": "r²SCAN", "starting_structure": "a calculated one from the Alexandria database"}, "ground_state": {"method": "r²SCAN", "program": "dft", "energy_above_hull_meV_per_atom": 0, "magnetic_order": "ferromagnetic"}, "notes_on_the_results": {"notes": ["The values aren't for the structure given, but for the one to which it relaxes again in PBEsol, where its volume is 3.2% smaller. The moments within its atoms' spheres are 10% below the ground state's, and its net moment is 13.99 μB per formula unit, against the ground state's 14.95.", "Any mean free path isn't scaled to the converged plasma energies, and its convergence wasn't checked. With an eighth of the points on the mesh for the Fermi surface, the resistivity differs by up to 2%. For any spin that carries much of the current, the full mesh's density of states is within 3% of the converged one. The phonons' own mesh wasn't refined. At q = (0.5, 0, 0), q = (0.5, 0, 0.5), q = (0.5, 0.5, 0) and q = (0.5, 0.5, 0.5) in the reciprocal axes of the cell that is given, where a distortion would double the primitive cell, the phonons are merely interpolated, so an instability there could be missed."]}, "run_times": {"this_property": ["PBEsol single point, 2 runs (8 atoms, spin-polarised): 4 s (96 k-points) and 10 s (972 k-points) on 4 vCPUs.", "PBEsol relaxation (8 atoms, 392 k-points, spin-polarised, 6 steps): 4 s on one H100 GPU.", "PBEsol DFPT electron–phonon coupling with its ground state and Boltzmann resistivity (8 atoms, 486 k-points, 18-point q-mesh, 9,216-point fine k- and q-mesh, spin-polarised): 30 min on 60 vCPUs (Intel Xeon).", "Together these used 30 vCPU-hours and 4 s of an H100."]}}